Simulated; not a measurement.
{"formula": "CrAlGe", "space_group": "F222", "property": "relaxed structure and formation energy", "method": {"name": "r²SCAN", "program": "dft", "known_error": "On magnetic metals in our tests, it missed measured formation enthalpies by 0.08 eV per atom and volumes by 2% on average. Its competing phases and elements may have used any of our builds. Put on one zero, their energies agreed within 0.13 meV per atom in nine of ten, but about one magnetic run in fifty ended in another state."}, "notes": ["A learned potential took the relaxation's first steps, and DFT finished it. No distortion of lower symmetry was looked for, except any that an order of spins or orbitals brings, so the crystal may be unstable against one.", "The hull is built from a list of measured and predicted phases of these elements, in the same method. Most of those were relaxed by a learned potential and then loosely by DFT, which in a few left the potential's cell as it was.", "In our tests the cohesive energies of 22 transition metals missed by 0.4 eV per atom on average, and a compound carries its elements' errors in proportion.", "The states at the Fermi level are averaged over about 0.1 eV.", "A label such as Cr1 counts that element's sites, in the structure's order.", "The formation energy is relative to antiferromagnetic bcc Cr, fcc Al and diamond Ge.", "The relaxed crystal is itself among the listed phases, one from the Materials Project.", "r²SCAN puts the magnetic metals Cr, Fe and Co too low in energy beside many of their compounds, so one that has been made can seem unstable, most of all where that element is among its competing phases. In our tests, the formation energies of CoSb, Co₂P, Zr₂Co, HfCo₂, FeGe, FeSi and Cr₃Si lay about 0.1 to 0.2 eV per atom above measured ones, but those of Pt's alloys with Cr or Fe (CrPt₃, FePt, FePt₃ and Fe₃Pt) lay about as far below.", "r²SCAN can give a metal moments that are too large, or that the real one lacks, and can choose the wrong order.", "r²SCAN's large moments on Cr made several metals' volumes over 5% too large in our tests."], "values": {"formation_energy_eV_per_atom": -0.002, "energy_above_hull_meV_per_atom": 152, "cohesive_energy_eV_per_atom": 3.65, "band_gap_eV": 0.0, "states_at_fermi_level_per_eV_per_atom": 0.38, "unenhanced_sommerfeld_coefficient_mJ_per_K2_per_mol_of_atoms": 0.91, "density_g_per_cm3": 5.79, "volume_Å3_per_atom": 14.48, "magnetic_order": "ferrimagnetic", "kind_of_order_is_decided_in_this_method": true, "net_moment_μB_per_formula_unit": 0.53, "dimensions_of_bonding": 3, "is_polar": false, "nearest_neighbours_Å": {"Al–Ge": 2.58, "Cr–Al": 2.58, "Cr–Ge": 2.58}, "neighbours": {"Cr1": "4 Ge at 2.58 Å and 6 Al at 2.77 Å", "Cr2": "4 Al at 2.58 Å and 6 Ge (4 at 2.76 and 2 at 2.79 Å)", "Al": "5 Cr (2 at 2.58 and 3 at 2.77 Å), 2 Ge at 2.58 Å and 3 Al (2 at 2.75 and 1 at 2.81 Å)", "Ge": "2 Al at 2.58 Å, 5 Cr (2 at 2.58, 2 at 2.76 and 1 at 2.79 Å) and 3 Ge (1 at 2.76 and 2 at 2.77 Å)"}, "shortest_distances_of_other_pairs_Å": {"Cr–Cr": 3.25}, "lowest_mixture_of_other_formulas": [{"formula": "CrAl", "space_group": "Pm-3m", "share_of_atoms": 0.667, "formation_energy_eV_per_atom": -0.232, "structure_is_by_analogy": true}, {"formula": "Ge", "share_of_atoms": 0.333}], "energy_above_that_mixture_meV_per_atom": 152}, "measured": ["Measured on CrAlGe (TiSi2 type, orthorhombic, Fddd): saturation moment per atom 0.138 μB (5 K, Arrott plot)."], "structure": {"cell": {"a": 4.775, "b": 8.345, "c": 8.722}, "sites": [["Cr", "4a", 0, 0, 0], ["Cr", "4c", 0.25, 0.25, 0.25], ["Al", "8f", 0, 0.3317, 0], ["Ge", "8i", 0.25, 0.5845, 0.25]], "relaxed_in": "r²SCAN", "before_relaxation": {"source": "a calculated one from the Materials Project", "space_group": "F222", "cell": {"a": 4.765, "b": 8.213, "c": 8.613}, "sites": [["Cr", "4a", 0, 0, 0], ["Cr", "4c", 0.25, 0.25, 0.25], ["Al", "8f", 0, 0.3279, 0], ["Ge", "8i", 0.25, 0.5807, 0.25]]}}, "notes_on_the_results": {"notes": ["Another structure of this formula, one built by analogy with a form of MnAlGe, in space group P4/nmm, lies 95 meV per atom below the crystal. That structure has a formation energy of −0.097 eV per atom and 15.8 Å³ per atom, and is listed with 6 atoms in its primitive cell. On its own mesh of k-points, that structure's gap is zero in r²SCAN."]}, "run_times": {"relaxation_and_ground_state": ["r²SCAN single point, 11 runs (6 atoms): from 7 s (5×5×5 k-mesh, spin-polarised) to 70 s (1,080 k-points, spin-polarised) on 4 vCPUs (Intel Xeon), summing to 6.5 min.", "r²SCAN single point, 19 runs (spin-polarised): from 11 s (12 atoms, 256 k-points, light settings) to 83 s (6 atoms, 1,080 k-points) on 16 vCPUs, summing to 9.7 min.", "r²SCAN relaxation (6 atoms, 8×8×8 k-mesh, spin-polarised, 5 steps): 27 s on 4 vCPUs (AMD EPYC 9R45).", "r²SCAN relaxation, 7 runs (spin-polarised): from 20 s (6 atoms, 8×8×8 k-mesh, 6 steps) to 50 s (12 atoms, 540 k-points, 7 steps) on 16 vCPUs (Intel Xeon), summing to 3.9 min.", "r²SCAN single point, 2 runs (6 atoms, spin-polarised): 31 s (5×5×5 k-mesh) and 2.5 min (8×8×8 k-mesh, light settings) on 4 vCPUs (Intel Xeon).", "r²SCAN single point with band energies (6 atoms, 1,080 k-points, bands at 428 k-points, spin-polarised): 49 s on 16 vCPUs (Intel Xeon).", "Together these used 4.5 vCPU-hours."]}}